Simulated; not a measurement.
{"film": "Rh", "face": "Rh(111)", "precursor": "Rh(acac)(CO)2", "co_reactants": ["(CH3)2NNH2"], "abbreviations": {"Hacac": "acetylacetone (enol), C5H8O2", "acac": "acetylacetonate, C5H7O2"}, "about": "A calculated cycle of thermal atomic layer deposition (ALD), in growth on one face of the film itself, so it says nothing of nucleation on another material. Its values are calculated, and use a measurement only where they say so. The precursor and the process may never have been tried, and volatility wasn't calculated. * marks an adsorbed species, (g) a gas and (s) a solid. Formulas show which atoms are joined, and no multiple bonds.", "caveat": "In rev-vdW-DF2's tests of this slab with Cl, CO and an adatom, a finer k-mesh than the energies' moved an energy of adsorption by up to 0.01 eV (0.6%), a wider cell (where the site was the same) by 0.04 eV (2.1%), and more held layers by 0.06 eV (3.0%), where the percentages are of those energies' mean size. The clean slab has no moment in rev-vdW-DF2, but r²SCAN+rVV10 has a magnetic state that is 3 meV an atom lower, which isn't used.", "series": ["Thermal ALD on Rh(111) with (CH3)2NNH2, in which the metal's precursor changes", "Thermal ALD on Rh(111) from Rh(acac)(CO)2, in which the co-reactant changes", "Thermal ALD from Rh(acac)(CO)2 and (CH3)2NNH2, in which the film or its face changes"], "conditions": "Rh(acac)(CO)2 at 10 Pa for 2 s, then (CH3)2NNH2 at 100 Pa for 10 s, each followed by 5 s in vacuum.", "method": {"slab": "The slab was cut from the crystal at rev-vdW-DF2's lattice (a = 3.811 Å), and is 6.6 Å thick, with its lowest 50% of atoms held.", "dft": "Plane-wave PAW DFT in our DFT code. Each adsorbed fragment and each step was calculated alone on a slab about 11 to 14 Å wide. Learned potentials proposed poses and paths, and rev-vdW-DF2 gave the structures and the adsorbates' harmonic vibrations. r²SCAN+rVV10, optB88-vdW and RPBE are single points on those. optB88-vdW is close kin to rev-vdW-DF2, so their agreement shows little. RPBE has no dispersion, and can leave a molecule unbound on those structures, which acts as a false barrier to its landing, so its kinetics means little for bulky precursors.", "network": "The steps were listed by rule: the loss of each ligand, the scissions of small fragments, chosen transfers of H and of ligands, and the ways to volatile products. A step outside that list may be faster. A metal complex or silane that any of our cycles doses is taken only in the pose in which it lands, even where a step makes it on the face. Some have a form that is lower by 0.2 to about 2 eV, so such a step can be far too slow. A larger ligand breaks down only by the one or two routes that a rough search with the learned potential PET-MAD found easiest, and takes H in one order. That choice matters: for one Ru precursor, adding other cycles' carbon fragments cut the growth 7 to 600 times, and the precursor's own deposition thousands of times.", "rates": "Harmonic transition-state theory, on the adsorbates' own modes less a saddle's lowest, with those under 50 cm⁻¹ raised to that, and ideal gases with their full entropy. There's no tunnelling, and equivalent paths count once. Diffusion and a molecule's landing in its adsorbed state are assumed to have no barrier. An atom joins or leaves a solid, with no barrier, as a bare adatom. On a flat face a lone one usually lies well above the solid, so the last ligand may leave more easily at a real step or island. A metal atom can also do so with one of the face's O, as at a kink, and in a further run with one halogen. Either can give etching, which may or may not be real. Where DFT's layers of a compound film's own elements, or of Al or Zn, gather into islands, atoms also pass straight between those and the solids, which can speed etching as well as growth, though a step's values are a lone adatom's. Other atoms first have to leave theirs.", "simulation": "Our own mean-field rate equations, with 15 sites a nm² and nothing fitted to measurements, ran from the clean face for up to 100 cycles. Residues can go on building up for thousands, so even a growth that isn't marked as still changing may later fall, or stop. By-products never return, one with a metal, Si or B but no C or H leaves no faster than its vapour pressure in that functional allows (where it isn't also a reactant, and the calculated solids and 100 Pa of O2 can make it up; RPBE's is often many powers of ten above the others', and can give false etching), and the face keeps its structure. In a cycle, residues stay on top and block the face, and a solid that their chemical potentials favour is only noted. The precursor was also run by itself, on the steps that all its cycles on this face share, and once more with its metal's carbides, nitrides, oxides and phosphides free to grow and one atomic layer of the film within reach. Any carbon of its own can also become graphite, with no barrier, in a third such run, and in no other. In those three its own O, and its N except on a nitride, are crowded as its other fragments are. No other solid has a surface of its own, so the model can miss the growth of an oxide that ends a real window. The cycles ended sooner only where they repeated exactly, or were very slow to integrate. Any others are marked as still changing if their deposit varied by over 5% plus 0.005 atoms a nm² in the last 30, unless they swing. A swing's mean can depend on the time steps. Bare foreign adatoms that are under 1e-20 a site name no solid, unless the face also holds islands of them, or bare carbon chains.", "crowding": "A fragment's binding weakens as in DFT's layers of it, or of one with the same two or more atoms other than H, and steeply beyond the densest, which a small cell can make too sharp for a large ligand. Any other, and NH3, is raised by the layer's spreading pressure times its van der Waals footprint, and if it's volatile by at most its binding. Any attraction in DFT's layers is left out, unless single atoms gather into islands. A gas with a calculated vapour pressure counts as volatile above 1e-4 Pa, a sharp switch that can itself start or stop the growth. Only this cycle's own layers lend their curves, so another cycle on this face may crowd the same fragment differently. A molecule that may lie on top of the layer takes almost no room, so one that evaporates slowly can pile up past a layer. A metal complex's saddle is raised as its reactants are, and any other by the mean of its two sides. There are no hydrogen bonds between unlike species, so NH3 and H2O are hindered too much. In 5678 of our rev-vdW-DF2 calculations of a fragment or a saddle in a layer of another, made after this rule was chosen, the mean rise was 0.52 eV, and 0.80 eV by this rule, whose mean error was 0.50 eV (77% of the rises' mean size). 40% of those layers were of O, CO, Cl or F, and 75% on pure metals. A full layer can jam, since a step's products need their whole size in it, which can give a false lack of growth. Growth can be very sensitive to those sizes: making one residue 7% smaller cut one cycle's a hundredfold, and giving fragments that differ only in H their own sizes, in place of one, moved some onsets by over 200 K, in several functionals alike. The model also assumes that H crowds only H, that bare metal atoms crowd only each other, that a co-reactant's own O, N, halogen, Si, B, Al or Zn species crowd only each other (but for O beside a halide or oxide precursor), and that all the rest crowd each other. In DFT's layers those groups do crowd each other. The assumption stands in for a real layer's defects and for reactions on top of it, so the groups' amounts can add up to more than a real face holds. One further run has a single group. Where a layer was calculated in two cells, and its lone fragment binds more strongly in the wider one than in the narrower, that gain is left out, as is any smaller repulsion."}, "checks_against_measurements": ["This model missed our pass mark against published processes (70% of each outcome right, and temperatures within 50 K, better than guessing their median and 75% in order). So did an earlier version, whose cases guided its changes. It ran at its own doses, on flat faces, and is fitted to no case, but wasn't built blind to any. Growth counted, self-limited or not, at any temperature that the paper tried, unless one foreign solid stayed favoured. The figures are rev-vdW-DF2's. Its new cases are too few for a pass. Of 6 processes that grew the metal, it grew it in 3, but all of those are just old cases with one more dose. In 6 that grew an oxide or a nitride, it grew no metal, but nothing else either. For 7 precursors, its temperatures of decomposition were a mean 219 K from the published ones (42% of the absolute temperature; +162 K with its sign), or 120 K (23%; +40 K) if their carbon can become graphite, against 85 K for guessing their median. Many of the published ones are only upper bounds, and one is disputed. On the old cases, which are no test of the changes, it grew the metal in 19 of the 24 that did (RPBE in 4, and rev-vdW-DF2 in 2 if every adsorbate crowds every other), and wrongly in 3 of the 11 that didn't. It was off by 78 K (16%; +58 K) in 18 lowest reported temperatures of growth, against 47 K for guessing, and by 267 K (50%; +255 K) in 8 of decomposition, or 126 K (24%; +37 K) with graphite, against 86 K. Temperatures outside 50 to 650 °C count as those ends, and without graphite 9 of the 15 precursors didn't decompose below 650 °C. Most of the processes that grew the metal burn the ligands of Ru, Rh or Ir, and none confirms the model's growth from a chloride, or of a silicide or an aluminide.", "Against the tabulated enthalpies of 26 whole reactions of 12 precursors (halides, carbonyls and RuO₄), for each molecule of precursor, the mean absolute error was 1.57 eV (47% of the mean size) in rev-vdW-DF2, 1.59 (47%) in r²SCAN+rVV10, 1.94 (57%) in optB88-vdW and 1.76 (52%) in RPBE. Every one was too far uphill in every method, so the methods' spread doesn't show this error. VASP repeated three of them in all but RPBE, and was a further 0.05 to 0.36 eV uphill (2% to 13% of the error). In rev-vdW-DF2, 93 differences between them of over 0.3 eV (5.1 on average) were 15% off, and 95% had the right sign. So rev-vdW-DF2 missed our pass mark (0.5 eV and 15%). For 3 that burn two precursors' ligands, the mean absolute error was 5.53 eV (8.9% of the mean size) in rev-vdW-DF2, 4.46 (7.1%) in r²SCAN+rVV10, 5.67 (9.1%) in optB88-vdW and 4.88 (7.8%) in RPBE. So rev-vdW-DF2 missed our pass mark (the same).", "Against 15 barriers of small molecules on Ru, Rh, Ir and NiAl, derived from measurements (three are those of functionals that match molecular beams, one of them RPBE), the mean absolute error was 0.41 eV (46% of the mean size) in rev-vdW-DF2, 0.50 (55%) in r²SCAN+rVV10, 0.35 (39%) in optB88-vdW and 0.16 (18%) in RPBE. On average rev-vdW-DF2 put the 7 from the gas 0.56 eV (77%) too low, the 5 splittings on the surface 0.29 eV (31%) too low and the 3 recombinations 0.28 eV (22%) too high. In rev-vdW-DF2, 29 differences between them of over 0.2 eV (0.87 on average) were 58% off, and 86% had the right sign. So rev-vdW-DF2 missed our pass mark (0.2 eV and 25%, with differences under 50% off and 85% right in sign). RPBE met it. Trends between faces are barely tested. No measured case had a halogen, a precursor or a large ligand, or was on Mo or a silicide.", "Against 9 binding energies of H, O and small molecules on Ru, Rh and Ir, derived from measurements, the mean absolute error was 0.33 eV (29% of the mean size) in rev-vdW-DF2, 0.49 (43%) in r²SCAN+rVV10, 0.33 (29%) in optB88-vdW and 0.29 (25%) in RPBE. In rev-vdW-DF2, all of them were too strong. RPBE's error is mostly that of NH₃ and two alkanes, which it binds too weakly or not at all. In rev-vdW-DF2, 7 differences between them of over 0.2 eV (0.61 on average) were 25% off, and 100% had the right sign. So rev-vdW-DF2 missed our pass mark (0.2 eV and 25%, with differences under 50% off and 85% right in sign). Trends between faces are barely tested. No measured case had a halogen, a precursor or a large ligand, or was on Mo or a compound."], "this_network": {"fragments": 86, "steps": {"with a saddle": 141}, "layers": 17}, "how_steps_are_given": "Each functional's list is the reaction energy and the barrier (electronic, in eV), and log10 of the rate constant per second at 200, 300 and 400 °C. All are for the bare face, and count from reactants that lie apart, so crowding changes them. A rate is the constant times each reactant's coverage, and a landing's is for one site at its dose's pressure. The bonds and the prefactor are rev-vdW-DF2's, and the prefactor goes with the electronic barrier at 300 °C. The lists of fastest steps rank only scissions, chosen transfers and desorption, and not additions or most other reverse steps, which may be faster.", "cycle": {"simulation": "rev-vdW-DF2's at 225 °C", "outcome": "self-limited growth, with solid C favoured", "its last cycle's balance for each Rh atom, to two figures, without traces but with side reactions, which an endless supply of gas can make huge": "Rh(acac)(CO)2(g) + 290 (CH3)2NNH2(g) → Rh(s) + 7 CH3NCH2(g) + 0.12 CH2CO(g) + 0.11 C2H2(g) + 570 HCN(g) + 3.9 CO(g) + 860 H2(g) + 4.3 NH3(g)", "route": "One closed route along that cycle's net flows, for one unit of Rh. Others run beside it, so its net reaction needn't be the balance.", "net": {"reaction": "Rh(acac)(CO)2(g) + 3 (CH3)2NNH2(g) → Rh(s) + 3 CH3NCH2(g) + 3 HCN(g) + 4 CO(g) + 13/2 H2(g)", "electronic energy, and free energy at 200, 300 and 400 °C with each gas at 1 bar, in eV": {"rev-vdW-DF2": [10.05, -0.53, -2.31, -4.11], "r²SCAN+rVV10": [11.28, 0.7, -1.09, -2.88], "optB88-vdW": [9.48, -1.1, -2.89, -4.68], "RPBE": [8.29, -2.29, -4.07, -5.87]}, "agreement": "The functionals agree on the sign at 300 °C, where they differ by up to 2.98 eV, or 115% of its mean size.", "by_other_methods": {"about": "Enthalpy at 298 K, partly from measurement. The gases and the solid's free atoms are in each method, in Gaussians, with rev-vdW-DF2's vibrations. The atoms condense by their elements' measured enthalpies of sublimation (CRC Handbook, 2000), and a compound forms from its elements in rev-vdW-DF2. It has no spin–orbit coupling, whose lowering of a heavy atom would put deposition further downhill. No rate or simulation uses it. Against the tabulated enthalpies of 12 reductions of gaseous halides and oxides by H₂, the mean absolute error was 0.46 eV (20% of the mean size) in ωB97M-V, 0.55 (23%) in ωB97M(2) and 0.35 (15%) in CCSD(T). So ωB97M-V missed our pass mark (0.5 eV and 15%). On the 26 reactions by which the slabs' methods were checked, the mean absolute error was 0.72 eV (21% of the mean size) in ωB97M-V, 0.85 (25%) in ωB97M(2) and 0.32 (9.4%) in CCSD(T). On the 3 that burn ligands, the mean absolute error was 1.68 eV (2.7% of the mean size) in ωB97M-V, 1.68 (2.7%) in ωB97M(2) and 0.32 (2.1%) in CCSD(T) (on the 1 that gave a value). No scored case had Rh or Ir.", "enthalpy_at_25_°C_eV": {"CCSD(T)": 6.02, "ωB97M-V": 6.48, "ωB97M(2)": 6.7}}}, "doses": [{"dose": "Rh(acac)(CO)2", "sum": "Rh(acac)(CO)2(g) → Rh(s) + 4 CO(g) + 2 H2(g) + 3 CH*", "steps": [{"step": "Rh(acac)(CO)2(g) → Rh(acac)(CO)2*", "rev-vdW-DF2": [-3.27, 0.0, 3.7, 3.7, 3.6], "r²SCAN+rVV10": [-3.95, 0.0, 3.7, 3.7, 3.6], "optB88-vdW": [-3.27, 0.0, 3.7, 3.7, 3.6], "RPBE": [-0.67, 0.0, 3.7, 3.1, 2.4]}, {"step": "Rh(acac)(CO)2* → Rh(CH3C(O)CHC(CH2)O)(CO)2* + H*", "rev-vdW-DF2": [-0.44, 0.35, 10.5, 10.9, 11.2], "r²SCAN+rVV10": [-0.55, 0.33, 10.7, 11.1, 11.4], "optB88-vdW": [-0.37, 0.43, 9.6, 10.2, 10.6], "RPBE": [-0.31, 0.42, 9.7, 10.3, 10.7], "bonds_at_the_saddle": "C–H 1.41 Å", "log10_prefactor": 14.0}, {"step": "Rh(CH3C(O)CHC(CH2)O)(CO)2* → Rh(CO)2* + CH3C(O)CHC(CH2)O*", "note": "Its top is the highest of several saddles.", "rev-vdW-DF2": [0.36, 1.0, 3.4, 5.2, 6.5], "r²SCAN+rVV10": [0.27, 1.09, 2.4, 4.4, 5.8], "optB88-vdW": [0.47, 1.01, 3.3, 5.2, 6.5], "RPBE": [0.46, 0.9, 4.5, 6.1, 7.3], "bonds_at_the_saddle": "Rh–O 2.11 Å", "log10_prefactor": 14.0}, {"step": "CH3C(O)CHC(CH2)O* → CH2C(O)CHC(CH2)O* + H*", "rev-vdW-DF2": [-0.4, 0.26, 10.7, 10.9, 11.1], "r²SCAN+rVV10": [-0.52, 0.2, 11.3, 11.4, 11.6], "optB88-vdW": [-0.29, 0.39, 9.3, 9.8, 10.2], "RPBE": [-0.12, 0.52, 7.9, 8.7, 9.2], "bonds_at_the_saddle": "C–H 1.44 Å", "log10_prefactor": 13.2}, {"step": "CH2C(O)CHC(CH2)O* → CH2C(O)CHC(CH)O* + H*", "rev-vdW-DF2": [0.54, 1.13, 3.2, 5.1, 6.4], "r²SCAN+rVV10": [0.63, 1.24, 2.0, 4.1, 5.5], "optB88-vdW": [0.62, 1.2, 2.4, 4.4, 5.8], "RPBE": [0.38, 0.99, 4.7, 6.3, 7.4], "bonds_at_the_saddle": "C–H 1.58 Å", "log10_prefactor": 15.0}, {"step": "CH2C(O)CHC(CH)O* → CH2C(O)CHCO* + CH*", "rev-vdW-DF2": [-0.68, 0.52, 7.8, 8.7, 9.4], "r²SCAN+rVV10": [-0.86, 0.52, 7.8, 8.7, 9.4], "optB88-vdW": [-0.59, 0.6, 7.0, 8.1, 8.8], "RPBE": [-0.45, 0.65, 6.4, 7.6, 8.4], "bonds_at_the_saddle": "C–C 1.82 Å", "log10_prefactor": 13.3}, {"step": "CH2C(O)CHCO* → CH2C(CH)O* + CO*", "rev-vdW-DF2": [-0.26, 0.82, 5.4, 6.9, 7.9], "r²SCAN+rVV10": [-0.28, 0.91, 4.4, 6.1, 7.3], "optB88-vdW": [-0.23, 0.81, 5.5, 7.0, 8.0], "RPBE": [-0.44, 0.6, 7.7, 8.8, 9.6], "bonds_at_the_saddle": "C–C 1.83 Å", "log10_prefactor": 14.1}, {"step": "CH2C(CH)O* → CH2C(C)O* + H*", "rev-vdW-DF2": [-0.1, 0.45, 10.3, 10.9, 11.4], "r²SCAN+rVV10": [-0.17, 0.56, 9.1, 10.0, 10.6], "optB88-vdW": [-0.02, 0.47, 10.1, 10.8, 11.3], "RPBE": [-0.04, 0.23, 12.6, 12.9, 13.1], "bonds_at_the_saddle": "C–H 1.55 Å", "log10_prefactor": 14.9}, {"step": "Rh(CO)2* → Rh(CO)* + CO*", "rev-vdW-DF2": [0.16, 0.29, 10.0, 10.6, 11.0], "r²SCAN+rVV10": [0.25, 0.35, 9.4, 10.1, 10.5], "optB88-vdW": [0.13, 0.24, 10.6, 11.0, 11.4], "RPBE": [0.0, 0.12, 11.8, 12.0, 12.2], "bonds_at_the_saddle": "Rh–O 3.14 Å", "log10_prefactor": 13.1}, {"step": "CH2C(C)O* → CH2CO* + C*", "rev-vdW-DF2": [-0.29, 0.55, 8.4, 9.3, 10.0], "r²SCAN+rVV10": [-0.39, 0.65, 7.3, 8.5, 9.3], "optB88-vdW": [-0.27, 0.54, 8.5, 9.4, 10.1], "RPBE": [-0.27, 0.39, 10.1, 10.8, 11.2], "bonds_at_the_saddle": "C–C 1.99 Å", "log10_prefactor": 14.2}, {"step": "CH2CO* → CHCO* + H*", "rev-vdW-DF2": [-0.17, 0.5, 9.6, 10.3, 10.8], "r²SCAN+rVV10": [-0.14, 0.56, 8.9, 9.7, 10.3], "optB88-vdW": [-0.12, 0.55, 9.0, 9.8, 10.4], "RPBE": [-0.26, 0.4, 10.6, 11.2, 11.6], "bonds_at_the_saddle": "C–H 1.54 Å", "log10_prefactor": 14.7}, {"step": "CHCO* → CO* + CH*", "rev-vdW-DF2": [-1.19, 0.24, 11.0, 11.4, 11.7], "r²SCAN+rVV10": [-1.33, 0.2, 11.4, 11.8, 12.0], "optB88-vdW": [-1.13, 0.32, 10.1, 10.7, 11.0], "RPBE": [-1.11, 0.31, 10.2, 10.8, 11.1], "bonds_at_the_saddle": "C–C 1.59 Å", "log10_prefactor": 13.5}, {"step": "Rh(CO)* → Rh* + CO*", "rev-vdW-DF2": [0.14, 0.35, 9.2, 9.9, 10.3], "r²SCAN+rVV10": [0.17, 0.31, 9.6, 10.2, 10.6], "optB88-vdW": [0.18, 0.34, 9.3, 9.9, 10.4], "RPBE": [0.25, 0.42, 8.5, 9.3, 9.8], "bonds_at_the_saddle": "Rh–C 2.54 Å", "log10_prefactor": 12.9}, {"step": "CO* → CO(g)", "times": "4", "rev-vdW-DF2": [2.1, 2.1, -5.7, -1.9, 0.7], "r²SCAN+rVV10": [2.3, 2.3, -7.8, -3.7, -0.8], "optB88-vdW": [2.0, 2.0, -4.6, -1.0, 1.5], "RPBE": [1.58, 1.58, -0.2, 2.7, 4.6], "log10_prefactor": 16.6}, {"step": "C* + H* → CH*", "rev-vdW-DF2": [-0.28, 0.74, 5.5, 6.9, 7.8], "r²SCAN+rVV10": [-0.17, 0.82, 4.7, 6.2, 7.3], "optB88-vdW": [-0.35, 0.74, 5.5, 6.9, 7.9], "RPBE": [-0.37, 0.73, 5.6, 7.0, 8.0], "bonds_at_the_saddle": "C–H 1.61 Å", "log10_prefactor": 13.4}, {"step": "2 H* → H2*, with no saddle by assumption", "times": "2", "note": "Many starts of H2* fell apart as they relaxed on the learned potential PET-MAD, so the simulation lets it split and rejoin with no saddle, beside any path that has one. DFT didn't test that.", "reaction_energy_eV": {"rev-vdW-DF2": 0.57, "r²SCAN+rVV10": 0.62, "optB88-vdW": 0.53, "RPBE": 0.53}}, {"step": "H2* → H2(g)", "times": "2", "rev-vdW-DF2": [0.47, 0.47, 9.4, 10.2, 10.7], "r²SCAN+rVV10": [0.65, 0.65, 7.4, 8.6, 9.3], "optB88-vdW": [0.39, 0.39, 10.3, 10.9, 11.3], "RPBE": [0.22, 0.22, 12.0, 12.3, 12.6], "log10_prefactor": 14.3}, {"step": "Rh* → Rh(s)", "reaction_energy_eV": {"rev-vdW-DF2": -1.55, "r²SCAN+rVV10": -1.62, "optB88-vdW": -1.47, "RPBE": -1.36}}]}, {"dose": "(CH3)2NNH2", "sum": "3 (CH3)2NNH2(g) + 3 CH* → 3 CH3NCH2(g) + 3 HCN(g) + 9/2 H2(g)", "steps": [{"step": "(CH3)2NNH2(g) → (CH3)2NNH2*", "times": "3", "rev-vdW-DF2": [-1.7, 0.0, 5.0, 5.0, 4.9], "r²SCAN+rVV10": [-1.99, 0.0, 5.0, 5.0, 4.9], "optB88-vdW": [-1.72, 0.0, 5.0, 5.0, 4.9], "RPBE": [-0.36, 0.0, 3.1, 2.7, 2.4]}, {"step": "(CH3)2NNH2* → N(CH3)2* + NH2*", "times": "3", "rev-vdW-DF2": [-1.04, 0.38, 10.2, 10.8, 11.2], "r²SCAN+rVV10": [-1.17, 0.48, 9.1, 9.9, 10.4], "optB88-vdW": [-1.04, 0.33, 10.8, 11.3, 11.6], "RPBE": [-0.96, 0.33, 10.8, 11.3, 11.6], "bonds_at_the_saddle": "N–N 2.12 Å", "log10_prefactor": 14.1}, {"step": "N(CH3)2* → CH3NCH2* + H*", "times": "3", "rev-vdW-DF2": [-0.31, 0.45, 9.2, 9.8, 10.3], "r²SCAN+rVV10": [-0.35, 0.46, 9.1, 9.8, 10.3], "optB88-vdW": [-0.24, 0.54, 8.2, 9.1, 9.7], "RPBE": [-0.22, 0.53, 8.4, 9.2, 9.8], "bonds_at_the_saddle": "C–H 1.47 Å", "log10_prefactor": 13.8}, {"step": "CH3NCH2* → CH3NCH2(g)", "times": "3", "rev-vdW-DF2": [1.77, 1.77, -0.2, 2.9, 5.1], "r²SCAN+rVV10": [2.03, 2.03, -3.0, 0.6, 3.2], "optB88-vdW": [1.73, 1.73, 0.3, 3.3, 5.5], "RPBE": [0.65, 0.65, 11.7, 12.7, 13.1], "log10_prefactor": 18.5}, {"step": "NH2* → NH* + H*", "times": "3", "rev-vdW-DF2": [-0.28, 0.91, 5.2, 6.6, 7.6], "r²SCAN+rVV10": [-0.34, 0.91, 5.1, 6.5, 7.6], "optB88-vdW": [-0.22, 0.98, 4.4, 6.0, 7.1], "RPBE": [-0.19, 1.01, 4.0, 5.7, 6.8], "bonds_at_the_saddle": "N–H 1.41 Å", "log10_prefactor": 14.6}, {"step": "NH* → H* + N*", "times": "3", "rev-vdW-DF2": [0.08, 1.17, 2.4, 4.3, 5.7], "r²SCAN+rVV10": [-0.01, 1.18, 2.2, 4.2, 5.6], "optB88-vdW": [0.15, 1.23, 1.8, 3.8, 5.3], "RPBE": [0.13, 1.2, 2.0, 4.0, 5.4], "bonds_at_the_saddle": "N–H 1.46 Å", "log10_prefactor": 14.6}, {"step": "CH* + N* → HCN*", "times": "3", "rev-vdW-DF2": [0.73, 1.59, -3.6, -0.6, 1.5], "r²SCAN+rVV10": [0.85, 1.72, -5.0, -1.8, 0.5], "optB88-vdW": [0.66, 1.6, -3.7, -0.7, 1.4], "RPBE": [0.63, 1.56, -3.2, -0.3, 1.7], "bonds_at_the_saddle": "C–N 1.80 Å", "log10_prefactor": 13.4}, {"step": "HCN* → HCN(g)", "times": "3", "rev-vdW-DF2": [1.53, 1.53, 0.9, 3.6, 5.5], "r²SCAN+rVV10": [1.79, 1.79, -1.9, 1.4, 3.6], "optB88-vdW": [1.42, 1.42, 2.1, 4.7, 6.4], "RPBE": [0.79, 0.79, 8.8, 10.2, 11.1], "log10_prefactor": 17.1}, {"step": "2 H* → H2*", "times": "9/2", "rev-vdW-DF2": [0.57, 0.59, 7.6, 8.9, 9.8], "r²SCAN+rVV10": [0.62, 0.63, 7.1, 8.5, 9.4], "optB88-vdW": [0.53, 0.57, 8.1, 9.3, 10.1], "RPBE": [0.53, 0.55, 8.1, 9.3, 10.1], "bonds_at_the_saddle": "H–H 1.17 Å", "log10_prefactor": 14.1}, {"step": "H2* → H2(g)", "times": "9/2", "values": "as above"}]}]}, "competing_reactions": {"fastest_steps_of_each_reactant_and_ligand": {"Rh(acac)(CO)2*": [{"step": "Rh(acac)(CO)2* → Rh(acac)(CO)* + CO*", "rev-vdW-DF2": [-0.12, 0.24, 10.6, 11.0, 11.3], "r²SCAN+rVV10": [-0.1, 0.23, 10.6, 11.1, 11.4], "optB88-vdW": [-0.08, 0.25, 10.5, 10.9, 11.3], "RPBE": [-0.17, 0.24, 10.6, 11.0, 11.3], "bonds_at_the_saddle": "Rh–C 2.66 Å", "log10_prefactor": 13.1}, {"step": "Rh(acac)(CO)2* → Rh(CH3C(O)CHC(CH2)O)(CO)2* + H*", "values": "as above"}, {"step": "Rh(acac)(CO)2* → Rh(CO)2* + acac*", "note": "Its top is the highest of several saddles.", "rev-vdW-DF2": [0.21, 0.96, 3.4, 5.1, 6.4], "r²SCAN+rVV10": [0.13, 0.95, 3.4, 5.2, 6.4], "optB88-vdW": [0.35, 0.98, 3.1, 4.9, 6.2], "RPBE": [0.41, 0.9, 4.0, 5.6, 6.8], "bonds_at_the_saddle": "Rh–O 2.63 Å", "log10_prefactor": 13.6}, {"step": "Rh(acac)(CO)2* → Rh(acac)(CO)2(g)", "rev-vdW-DF2": [3.27, 3.27, -15.3, -9.2, -5.0], "r²SCAN+rVV10": [3.95, 3.95, -22.5, -15.2, -10.1], "optB88-vdW": [3.27, 3.27, -15.3, -9.3, -5.0], "RPBE": [0.67, 0.67, 12.4, 13.1, 13.1], "log10_prefactor": 19.5}], "(CH3)2NNH2*": [{"step": "(CH3)2NNH2* → N(CH3)2* + NH2*", "values": "as above"}, {"step": "(CH3)2NNH2* → CH3N(CH2)NH2* + H*", "rev-vdW-DF2": [-0.27, 0.7, 6.5, 7.6, 8.3], "r²SCAN+rVV10": [-0.35, 0.67, 6.8, 7.8, 8.5], "optB88-vdW": [-0.17, 0.81, 5.3, 6.6, 7.5], "RPBE": [-0.1, 0.85, 4.9, 6.2, 7.2], "bonds_at_the_saddle": "C–H 1.45 Å", "log10_prefactor": 13.7}, {"step": "(CH3)2NNH2* → (CH3)2NNH2(g)", "rev-vdW-DF2": [1.7, 1.7, 0.6, 3.6, 5.6], "r²SCAN+rVV10": [1.99, 1.99, -2.4, 1.1, 3.5], "optB88-vdW": [1.72, 1.72, 0.4, 3.4, 5.5], "RPBE": [0.36, 0.36, 13.0, 13.1, 13.1], "log10_prefactor": 18.5}], "acac*": [{"step": "acac* → CH3C(O)CHC(CH2)O* + H*", "rev-vdW-DF2": [-0.29, 0.39, 10.5, 11.1, 11.4], "r²SCAN+rVV10": [-0.41, 0.32, 11.2, 11.6, 11.9], "optB88-vdW": [-0.25, 0.46, 9.8, 10.4, 10.9], "RPBE": [-0.26, 0.43, 10.1, 10.7, 11.2], "bonds_at_the_saddle": "C–H 1.42 Å", "log10_prefactor": 14.5}], "CO*": [{"step": "CO* → CO(g)", "values": "as above"}, {"step": "CO* → C* + O*", "rev-vdW-DF2": [0.96, 2.8, -16.9, -11.8, -8.2], "r²SCAN+rVV10": [0.79, 2.83, -17.2, -12.1, -8.4], "optB88-vdW": [1.0, 2.84, -17.4, -12.2, -8.5], "RPBE": [1.24, 3.04, -19.5, -13.9, -10.0], "bonds_at_the_saddle": "C–O 1.86 Å", "log10_prefactor": 12.8}]}, "the_precursor_alone": {"about": "One dose and purge of the precursor on the clean face at 400 °C, in rev-vdW-DF2's simulation.", "gases_given_off_less_taken_up_per_nm2": {"CO(g)": 180, "H2(g)": 93, "C2H2(g)": 57, "Rh(acac)(CO)2(g)": -51, "CH2CO(g)": 30}, "left_on_each_nm2": {"C2*": 4.8, "C*": 1.1, "CHC*": 0.07}, "one_of_its_routes": "Rh(acac)(CO)2(g) → Rh(s) + CH2CO(g) + C2H2(g) + 3 CO(g) + 3/2 H2(g)", "steps": [{"step": "Rh(acac)(CO)2(g) → Rh(acac)(CO)2*", "values": "as above"}, {"step": "Rh(acac)(CO)2* → Rh(CH3C(O)CHC(CH2)O)(CO)2* + H*", "values": "as above"}, {"step": "Rh(CH3C(O)CHC(CH2)O)(CO)2* → Rh(CO)2* + CH3C(O)CHC(CH2)O*", "values": "as above"}, {"step": "CH3C(O)CHC(CH2)O* → CH2C(O)CHC(CH2)O* + H*", "values": "as above"}, {"step": "CH2C(O)CHC(CH2)O* → CH2C(O)CHC(CH)O* + H*", "values": "as above"}, {"step": "CH2C(O)CHC(CH)O* → CH2C(O)CHCO* + CH*", "values": "as above"}, {"step": "CH2C(O)CHCO* → CH2C(CH)O* + CO*", "values": "as above"}, {"step": "CH2C(CH)O* → CH2C(C)O* + H*", "values": "as above"}, {"step": "Rh(CO)2* → Rh(CO)* + CO*", "values": "as above"}, {"step": "CH2C(C)O* → CH2CO* + C*", "values": "as above"}, {"step": "CH2CO* → CH2CO(g)", "rev-vdW-DF2": [1.78, 1.78, -0.5, 2.7, 4.9], "r²SCAN+rVV10": [2.08, 2.08, -3.7, 0.0, 2.6], "optB88-vdW": [1.71, 1.71, 0.2, 3.3, 5.4], "RPBE": [0.81, 0.81, 9.8, 11.2, 12.1], "log10_prefactor": 18.3}, {"step": "Rh(CO)* → Rh* + CO*", "values": "as above"}, {"step": "CO* → CO(g)", "times": "3", "values": "as above"}, {"step": "C* + H* → CH*", "values": "as above"}, {"step": "2 CH* → C2H2*", "rev-vdW-DF2": [0.46, 1.14, 0.6, 2.8, 4.3], "r²SCAN+rVV10": [0.57, 1.21, -0.1, 2.1, 3.7], "optB88-vdW": [0.4, 1.13, 0.7, 2.9, 4.4], "RPBE": [0.4, 1.13, 0.8, 2.9, 4.4], "bonds_at_the_saddle": "C–C 2.31 Å", "log10_prefactor": 12.8}, {"step": "C2H2* → C2H2(g)", "rev-vdW-DF2": [2.86, 2.86, -13.0, -7.8, -4.2], "r²SCAN+rVV10": [3.15, 3.15, -16.1, -10.4, -6.4], "optB88-vdW": [2.71, 2.71, -11.5, -6.6, -3.1], "RPBE": [2.1, 2.1, -5.0, -1.2, 1.5], "log10_prefactor": 17.3}, {"step": "2 H* → H2*", "times": "3/2", "values": "as above"}, {"step": "H2* → H2(g)", "times": "3/2", "values": "as above"}, {"step": "Rh* → Rh(s)", "values": "as above"}]}, "by_thermodynamics": {"about": "Each reactant's most favourable overall reaction by itself or with the film, whatever its rate, among the calculated solids and this network's gases, by rev-vdW-DF2's free energy at 300 °C.", "Rh(acac)(CO)2": {"reaction": "Rh(acac)(CO)2(g) → Rh(s) + 13/4 C(s) + 2 CO2(g) + 7/4 CH4(g)", "electronic energy, and free energy at 200, 300 and 400 °C with each gas at 1 bar, in eV": {"rev-vdW-DF2": [-2.56, -4.16, -4.47, -4.76], "r²SCAN+rVV10": [-2.56, -4.16, -4.46, -4.75], "optB88-vdW": [-2.48, -4.07, -4.38, -4.67], "RPBE": [-2.2, -3.8, -4.1, -4.4]}, "agreement": "The functionals agree on the sign at 300 °C, where they differ by up to 0.37 eV, or 9% of its mean size."}, "(CH3)2NNH2": {"reaction": "(CH3)2NNH2(g) → N2(g) + 2 CH4(g)", "electronic energy, and free energy at 200, 300 and 400 °C with each gas at 1 bar, in eV": {"rev-vdW-DF2": [-1.71, -3.26, -3.54, -3.81], "r²SCAN+rVV10": [-1.76, -3.32, -3.59, -3.87], "optB88-vdW": [-1.83, -3.38, -3.66, -3.94], "RPBE": [-2.3, -3.86, -4.13, -4.41]}, "agreement": "The functionals agree on the sign at 300 °C, where they differ by up to 0.59 eV, or 16% of its mean size."}}, "decomposition_in_the_gas": {"method": "Single points in Gaussian bases in our DFT code, on PBE0-D3(BJ) structures, for the single steps that a search with the learned potential OrbMol-v2 found likeliest. Saddles have transition-state theory's rates, and bonds that break without one a ceiling, from rejoining at every collision. The rates are for 10 Pa of the vapour in 100 Pa of N2, and are forward ones alone, so less is lost where the products rejoin. Surfaces, chains and routes of several steps aren't counted, and can be far faster. Against 5 measured rates of silanes' and aluminium alkyls' eliminations at high pressure, the rates were off by a mean factor of 18.1 in ωB97M-V, 19.8 in PBE0-D3(BJ) and 86.0 in r²SCAN-D4. As free-energy barriers, in ωB97M-V, 8 differences between them of over 0.2 eV (0.68 on average) were 29% off, and 100% had the right sign. So ωB97M-V missed our pass mark (tenfold, with differences under 50% off and 85% right in sign). No transition metal's rate was checked, nor the slowing at low pressure. These rates aren't in the simulation.", "Rh(acac)(CO)2": {"no_result": "It isn't given here."}, "(CH3)2NNH2": {"fastest_at_400_°C": "(CH3)2NNH2 → N(CH3)2 + NH2", "log10 of a ceiling on the calculated channels' forward rate per second at 200, 300 and 400 °C": {"ωB97M-V": [-9.6, -4.9, -1.7], "PBE0-D3(BJ)": [-8.5, -4.0, -1.1], "r²SCAN-D4": [-6.3, -2.5, 0.1], "ωB97M(2)": [-10.2, -5.3, -2.0], "CCSD(T)": [-9.4, -4.7, -1.6]}}}}, "simulated_growth": {"about": "Simulated every 25 °C. Growth is the metal's atoms a nm² in the last cycle, and counts from 0.15. It's unlimited, as in chemical vapour deposition, if it's over 30 or if a dose of the precursor by itself still deposits over a quarter as much after 200 to 1,900 s of it, on the shared steps, which lack any traps or routes that this cycle's add. That deposit may then still be changing, by tenfold or more. What one reactant deposits otherwise is named at about that share, and etching is a net loss of the metal. Such rates assume an endless supply of gas. Self-limited growth needn't be saturated, since the cycle may clear the residues that stop a reactant by itself. A window is where growth is self-limited, the metal's share of the deposit is within 9 at.% of the film's, the precursor doesn't go on depositing with its residues, and no foreign solid is named. One is named only if it's favoured at the end of every dose (in unlimited growth, of the precursor's), among the elements and the incomplete set of compounds, nearly all binary, that were calculated. The face also has to hold over one atom a nm² of each of its foreign elements, even if only in whole ligands, so a solid may be favoured within a window too. Of several, the one that gains most for each of its atoms is named, though another may be more stable. Where the cycles swing, and no solid passes that test in all of them, one that passes it in over half of them is named. All four functionals put every checked deposition from a halide, a carbonyl or RuO4 too far uphill, by about half of its enthalpy's mean size, so a lack of growth, or etching, may be false even where they agree.", "doubt": "The precursor's carbon has no sink in the model's main runs, so any that stays shuts the face, and limits the growth by assumption. A lack of deposition by the precursor alone, or a window's upper end, is therefore no sign that it's stable. In the other limit, if its carbon can also become graphite with no barrier, which may be too easy, the precursor alone first goes on depositing at 150 °C in rev-vdW-DF2. Only bare C atoms and chains become graphite, so any other fragments can jam the face, and delay that by over 100 K. Whether rev-vdW-DF2 has a window rests on which adsorbates are assumed to crowd each other.", "rev-vdW-DF2": {"outcomes": {"50 to 150 °C": "no growth of Rh, with solid C favoured", "175 to 250 °C": "self-limited growth, with solid C favoured", "275 to 650 °C": "unlimited growth, with solid C favoured"}, "°C": [100, 150, 200, 250, 300, 350, 400], "Rh in a cycle": [0.0094, 0.083, 1.0, 1.6, 3.9, 15, 51], "Rh from the precursor alone, with no sink for its carbon": [0.0079, 0, 0.009, 0.26, 1.7, 11, 47], "Rh from the precursor alone, if its residues can form solids, and its carbon graphite, with no barrier": [0.013, 1.1, 26, 460, 4900, 30000, 100000], "C left in broken ligands by its first dose": [5.2, 6.8, 14, 12, 11, 11, 11], "at_150_°C_where_the_cycles_give_no_growth": {"left_on_each_nm2": {"N*": 7.3, "CH3C*": 6.7, "CH*": 1.1}, "most_limiting_step": "CH* + N* → HCN*, in the dose and purge of (CH3)2NNH2. Its barrier on the bare face is 1.59 eV. Made ten times faster both ways, it raises the growth a few cycles later from 0.083 to 0.2, the most of 29 tried that pile up no residue. Over the last 20 of 200 more cycles the mean growth is 0.2 with that haste, and 0.083 without."}}, "r²SCAN+rVV10": {"outcomes": {"50 to 225 °C": "no growth of Rh, with solid C favoured", "250 to 300 °C": "self-limited growth, with solid C favoured", "325 to 650 °C": "unlimited growth, with solid C favoured"}, "°C": [100, 150, 200, 250, 300, 350, 400], "Rh in a cycle": [0, 0, 0.022, 0.44, 1.9, 4.9, 17], "Rh from the precursor alone, with no sink for its carbon": [0, 0.029, 0, 0.042, 0.4, 2.4, 14], "Rh from the precursor alone, if its residues can form solids, and its carbon graphite, with no barrier": [0.0082, 0.077, 3.3, 69, 860, 7000, 40000], "C left in broken ligands by its first dose": [8.6, 6.2, 9.4, 14, 12, 12, 12], "at_225_°C_where_the_cycles_give_no_growth": {"left_on_each_nm2": {"N*": 6.4, "CH3C*": 5.9, "CH*": 1.2, "CHC*": 0.68}, "most_limiting_step": "CH3NCH2* → CH3NCH2(g), in the dose and purge of (CH3)2NNH2. Its barrier on the bare face is 2.03 eV. Made ten times faster both ways, it raises the growth a few cycles later from 0.12 to 0.46, the most of 27 tried that pile up no residue. Over the last 20 of 200 more cycles the mean growth is 0.46 with that haste, and 0.12 without."}}, "optB88-vdW": {"outcomes": {"50 to 125 °C": "no growth of Rh, with solid C favoured", "150 to 200 °C": "self-limited growth, with solid C favoured", "225 to 650 °C": "unlimited growth, with solid C favoured"}, "°C": [100, 150, 200, 250, 300, 350, 400], "Rh in a cycle": [0.0098, 0.5, 1.7, 4.0, 24, 150, 520], "Rh from the precursor alone, with no sink for its carbon": [0.021, 0, 0.16, 2.5, 22, 140, 510], "Rh from the precursor alone, if its residues can form solids, and its carbon graphite, with no barrier": [0.02, 2.9, 15, 160, 2500, 26000, 120000], "C left in broken ligands by its first dose": [9.2, 9.7, 15, 12, 11, 10, 10], "at_125_°C_where_the_cycles_give_no_growth": {"left_on_each_nm2": {"N*": 7.5, "CH3C*": 7.1, "CH*": 0.39, "NH*": 0.32}, "most_limiting_step": "CH* + N* → HCN*, in the dose and purge of (CH3)2NNH2. Its barrier on the bare face is 1.60 eV. Made ten times faster both ways, it raises the growth a few cycles later from 0.062 to 0.17, the most of 35 tried that pile up no residue. Over the last 20 of 200 more cycles the mean growth is 0.18 with that haste, and 0.063 without."}}, "RPBE": {"outcomes": {"50 to 225 °C": "no growth of Rh, with solid C favoured", "250 to 275 °C": "self-limited growth, with solid C favoured", "300 to 650 °C": "self-limited growth"}, "°C": [100, 150, 200, 250, 300, 350, 400], "Rh in a cycle": [0, 0, 0.03, 0.25, 1.9, 2.0, 2.3], "Rh from the precursor alone, with no sink for its carbon": [0.0064, 0, 0, 0, 0, 0, 0], "Rh from the precursor alone, if its residues can form solids, and its carbon graphite, with no barrier": [0.021, 0.55, 3.9, 23, 150, 210, 120], "C left in broken ligands by its first dose": [1.8, 1.8, 2.5, 3.0, 2.8, 2.6, 2.5], "at_225_°C_where_the_cycles_give_no_growth": {"left_on_each_nm2": {"N*": 4.5, "C*": 3.3}, "most_limiting_step": "(CH3)2NNH2* → N(CH3)2* + NH2*, in the dose and purge of (CH3)2NNH2. Its barrier on the bare face is 0.33 eV. Made ten times faster both ways, it raises the growth a few cycles later from 0.09 to 0.72, the most of 30 tried that pile up no residue. Over the last 20 of 200 more cycles the mean growth is 0.72 with that haste, and 0.09 without."}}, "rev-vdW-DF2, if every adsorbate crowds every other": {"50 to 125 °C": "no growth of Rh, with solid C favoured", "150 to 175 °C": "no growth of Rh", "200 to 225 °C": "self-limited growth, with solid C favoured", "250 to 300 °C": "self-limited growth", "325 to 650 °C": "unlimited growth, with solid C favoured"}}, "one_simulated_cycle": {"about": "Cycle 4 of rev-vdW-DF2's simulation at 225 °C, on each nm². Only the largest amounts are given.", "doses": [{"dose": "Rh(acac)(CO)2", "gases_given_off_less_taken_up": {"CO(g)": 5.1, "H2(g)": 1.8, "Rh(acac)(CO)2(g)": -1.3, "HCN(g)": 0.18, "CH2CO(g)": 0.16, "C2H2(g)": 0.14}, "left_after_its_purge": {"N*": 4.3, "CH3C*": 2.9, "CHC*": 2.7, "CH*": 1.4, "C2*": 0.13, "CH2C*": 0.077}}, {"dose": "(CH3)2NNH2", "gases_given_off_less_taken_up": {"H2(g)": 1100, "HCN(g)": 750, "(CH3)2NNH2(g)": -380, "CH3NCH2(g)": 9.2, "NH3(g)": 5.6, "N2(g)": 0.045}, "left_after_its_purge": {"CH*": 4.7, "N*": 4.5, "CHC*": 1.8, "CH3C*": 0.56, "C2*": 0.087, "C*": 0.082}}]}, "simulated_window_up_to_400_°C": {"rev-vdW-DF2": "none", "r²SCAN+rVV10": "none", "optB88-vdW": "none", "RPBE": "300 to 400 °C", "agreement": "The functionals disagree on whether there is one.", "rev-vdW-DF2, if every adsorbate crowds every other": "250 to 300 °C", "what the precursor's own deposition leaves of each window if its carbon can also become graphite with no barrier": {"RPBE": "none"}, "self-limited growth, without the window's other conditions": {"rev-vdW-DF2": "175 to 250 °C", "r²SCAN+rVV10": "250 to 300 °C", "optB88-vdW": "150 to 200 °C", "RPBE": "250 to 400 °C"}}}